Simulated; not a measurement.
{"formula": "YScCuAl", "space_group": "F-43m", "property": "relaxed structure and formation energy", "method": {"name": "r²SCAN", "program": "dft", "known_error": "On alloys and other crystals with few anions or none in our tests, it missed measured formation enthalpies by 0.05 eV per atom and volumes by 1.5% on average. Its competing phases and elements may have used any of our builds. Put on one zero, their energies agreed within 0.13 meV per atom in nine of ten, but about one magnetic run in fifty ended in another state."}, "notes": ["A learned potential took the relaxation's first steps, and DFT finished it. No distortion of lower symmetry was looked for, except any that an order of spins or orbitals brings, so the crystal may be unstable against one.", "The hull is built from a list of measured and predicted phases of these elements, in the same method. Most of those were relaxed by a learned potential and then loosely by DFT, which in a few left the potential's cell as it was.", "In our tests the cohesive energies of 22 transition metals missed by 0.4 eV per atom on average, and a compound carries its elements' errors in proportion.", "The states at the Fermi level are averaged over about 0.1 eV.", "Our list of phases has no other structure of this formula, so none was compared."], "values": {"formation_energy_eV_per_atom": -0.309, "energy_above_hull_meV_per_atom": 74, "cohesive_energy_eV_per_atom": 4.22, "band_gap_eV": 0.0, "states_at_fermi_level_per_eV_per_atom": 0.65, "unenhanced_sommerfeld_coefficient_mJ_per_K2_per_mol_of_atoms": 1.53, "density_g_per_cm3": 4.53, "volume_Å3_per_atom": 20.56, "magnetic_order": "none", "dimensions_of_bonding": 3, "is_polar": false, "nearest_neighbours_Å": {"Sc–Cu": 2.99, "Y–Al": 2.99, "Y–Cu": 2.99}, "neighbours": {"Y": "4 Cu at 2.99 Å, 4 Al at 2.99 Å and 6 Sc at 3.45 Å", "Sc": "4 Cu at 2.99 Å, 4 Al at 2.99 Å and 6 Y at 3.45 Å", "Cu": "4 Y at 2.99 Å and 4 Sc at 2.99 Å", "Al": "4 Y at 2.99 Å and 4 Sc at 2.99 Å"}, "shortest_distances_of_other_pairs_Å": {"Cu–Al": 3.45}, "lowest_mixture_of_other_formulas": [{"formula": "Sc2Al", "space_group": "P6_3/mmc", "share_of_atoms": 0.375, "formation_energy_eV_per_atom": -0.376, "structure_is_from": "the Materials Project"}, {"formula": "YCuAl", "space_group": "P-62m", "share_of_atoms": 0.375, "formation_energy_eV_per_atom": -0.483, "structure_is_from": "the Materials Project"}, {"formula": "YCu", "space_group": "Pnma", "share_of_atoms": 0.25, "formation_energy_eV_per_atom": -0.242, "structure_is_from": "the Materials Project"}], "energy_above_that_mixture_meV_per_atom": 74}, "structure": {"cell": {"a": 6.903}, "sites": [["Y", "4a", 0, 0, 0], ["Sc", "4b", 0.5, 0.5, 0.5], ["Cu", "4c", 0.25, 0.25, 0.25], ["Al", "4d", 0.75, 0.75, 0.75]], "relaxed_in": "r²SCAN", "before_relaxation": {"source": "a calculated one from the Alexandria database", "space_group": "F-43m", "cell": {"a": 6.928}, "sites": [["Y", "4a", 0, 0, 0], ["Sc", "4b", 0.5, 0.5, 0.5], ["Cu", "4c", 0.25, 0.25, 0.25], ["Al", "4d", 0.75, 0.75, 0.75]]}}, "notes_on_the_results": {"notes": ["The formation energy is relative to hcp Y (ferromagnetic in r²SCAN, unlike the real metal; the moments lower that metal by about 40 meV per Y atom), hcp Sc (ferromagnetic in r²SCAN, unlike the real metal; the moments lower that metal by about 40 meV per Sc atom), fcc Cu and fcc Al.", "No lower state came from starting with parallel or opposed spins."]}, "run_times": {"relaxation_and_ground_state": ["The learned potential PET-MAD, first guess at the structure, which DFT may not use (4 atoms): 11 s on 4 vCPUs (Intel Xeon).", "r²SCAN single point, 9 runs: from 5 s (4 atoms, 432 k-points, light settings) to 20 s (8 atoms, 256 k-points, spin-polarised, light settings) on 4 vCPUs (AMD EPYC), summing to 81 s.", "r²SCAN relaxation, 2 runs (4 atoms, 4 steps): 10 s (8×8×8 k-mesh) and 21 s (14×14×14 k-mesh) on 4 vCPUs (AMD EPYC).", "r²SCAN single point with band energies (4 atoms, 8×8×8 k-mesh, bands at 108 k-points): 8 s on 4 vCPUs (AMD EPYC).", "Together these used 8.7 vCPU-minutes."]}}